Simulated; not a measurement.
{"formula": "NOF", "space_group": "P2_12_12_1", "property": "Bader charges", "method": {"name": "r²SCAN+rVV10, with Bader's analysis of the density", "program": "our DFT code", "known_error": "In our tests on over 100 crystals, our DFT code's and VASP's mean charges of an element differed by 0.01 e in the median, and by about 0.3 e at most, in perchlorates, where our DFT code's match a calculation with all the electrons."}, "notes": ["A Bader charge is not an oxidation state: in a salt it's usually smaller, and in an alloy it also counts how the atoms share the space.", "Our own script averages the atoms' charges, and gives any maximum of the density on a bond between two like atoms of a non-metal or metalloid to those atoms.", "The remaining notes are on the crystal's structure and ground state.", "In a crystal of molecules, the gap in r²SCAN+rVV10 was typically 35 to 45% narrower than by G₀W₀ in our tests."], "values": {"mean_charges_e": {"N": 0.86, "O": -0.37, "F": -0.5}, "mean_basin_volumes_Å3": {"N": 10.5, "O": 13.9, "F": 15.7}}, "structure": {"cell": {"a": 3.836, "b": 4.151, "c": 10.08}, "sites": [["N", "4a", 0.1823, -0.0133, 0.0904], ["O", "4a", 0.0866, 0.0499, 0.6543], ["F", "4a", 0.0078, 0.3507, 0.1233]], "relaxed_in": "r²SCAN+rVV10", "starting_structure": "a calculated one from the Materials Project"}, "ground_state": {"method": "r²SCAN+rVV10", "program": "our DFT code", "energy_above_hull_meV_per_atom": 0, "magnetic_order": "none"}, "run_times": {"this_property": ["Our DFT code, r²SCAN+rVV10 single point with Bader charges (12 atoms, 240 k-points): 17 s on 4 vCPUs (AMD EPYC)."]}}